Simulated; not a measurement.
{"formula": "Mo2Se3S", "space_group": "P3m1", "property": "point defect", "of": {"defect": "N on Se's site", "site": ["Se", "1b", "1/3", "2/3", 0.8699]}, "method": {"name": "HSE06 supercell at one k-point, with the atoms held where r²SCAN+rVV10 left them after a search in PBEsol, and corrected for its size", "program": "VASP 6.6.1, with our DFT code for the band gap and the permittivities, and pydefect 0.10.1 for the correction", "known_error": "Only two deep acceptors' levels were checked, which were 0.06 and 0.13 eV deeper than measured."}, "notes": ["Only the nearest neighbours are listed, so longer bonds may be left out."], "caution": "Some of these results are doubtful; see the notes after them.", "structure": {"cell": {"a": 3.271, "c": 12.923}, "sites": [["Mo", "1a", 0, 0, 0], ["Mo", "1b", "1/3", "2/3", 0.4902], ["Se", "1a", 0, 0, 0.361], ["Se", "1a", 0, 0, 0.6193], ["Se", "1b", "1/3", "2/3", 0.8699], ["S", "1b", "1/3", "2/3", 0.117]], "relaxed_in": "r²SCAN+rVV10", "starting_structure": "a calculated one from the Open Quantum Materials Database"}, "values": {"host_band_gap_eV": 1.22, "stable_charges": [0, -1], "transition_levels": [{"charges": "0/-1", "above_valence_band_eV": null, "below_conduction_band_eV": null}]}, "ground_state": {"method": "r²SCAN+rVV10", "program": "our DFT code", "energy_above_hull_meV_per_atom": 7, "magnetic_order": "none"}, "notes_on_the_results": {"notes": ["Charges from +1 to −1 were calculated, in a supercell of 54 atoms whose images lie 9.8 Å apart. There, at one mean-value k-point, away from Γ, VASP relaxed eight defect structures with PBEsol, and then, with r²SCAN+rVV10, the best at each charge that the defect held. A relaxation stops, often at its first step in the second functional, once it is predicted to gain under 4 meV more in the first or 8 meV in the second, and that gain is counted. One that runs out of steps may have up to 50 meV left. The size correction (after Kumagai and Oba) uses a static permittivity of 6.6 to 16.1 by axis. Of three sites it is on the one that is lowest at a charge of −1, by 0.07 and 0.10 eV in PBEsol. Its other charges were started only there, and on another site its levels may differ.", "VASP then ran HSE06 on two of the defect's structures and on the perfect cell, with the atoms held. Those are the states that were stable in r²SCAN or might become so, and the hybrid hasn't tested any other charge. The valence-band top is the perfect cell's highest level, moved by r²SCAN's step from its k-point to the true top, and the gap of 1.2 eV is HSE06's by our DFT code.", "A carrier is widely spread in the hybrid. In so small a cell its exchange with itself and the size correction then make its level too deep, so that isn't settled. In our tests such acceptors came out 0.15 to 0.35 eV deeper than measured.", "As the Fermi level rises through the gap, the defect's charge goes from 0 to −1. (0/−1) isn't settled, and came out 0.49 eV above the valence-band top and 0.73 eV below the conduction-band bottom. No positive state was found to be stable in the gap.", "Counting from the valence-band top, the study from r²SCAN+rVV10's energies, in the same gap, has (0/−1) at 0.22 eV.", "At a charge of −1, it has 3 Mo at 2.02 Å, where Se had 3 Mo at 2.53 Å, and lies 0.7 Å off the site. At a charge of 0, with one unpaired electron and 68% of the atoms' spin on three Mo and one N, it has 3 Mo at 2.01 Å, where Se had 3 Mo at 2.53 Å, and lies 0.7 Å off the site.", "At a charge of 0 a carrier has a wide orbital, which in so small a cell gains up to 0.12 eV too much by exchange with itself, so it may be bound that much less.", "The remaining notes are on the crystal's structure and ground state.", "At its size, the gap in r²SCAN+rVV10 is typically 20 to 40% too narrow, by our tests, and can be under half the real one."]}, "run_times": {"this_property": ["Our DFT code, r²SCAN single point, 2 runs (6 atoms): 4 s (98 k-points) and 7 s (432 k-points) on 4 vCPUs (AMD EPYC).", "Our DFT code, r²SCAN single point with band energies, 3 runs (6 atoms, 225 k-points): from 5 s (bands at 12 k-points) to 13 s (bands at 123 k-points) on 4 vCPUs (AMD EPYC), summing to 27 s.", "Our DFT code, HSE06 single point with band energies (6 atoms, 144 k-points, bands at 2 k-points): 42 s on 16 vCPUs (AMD EPYC).", "Our DFT code, HSE06 single point (6 atoms, 144 k-points): 31 s on 16 vCPUs (AMD EPYC).", "Our DFT code, r²SCAN DFPT Γ-point phonons, permittivity and Born charges with their ground state (6 atoms, 225 k-points, 225-point k-mesh for the density and further k-points of its own for the field's response): 28 s on 16 vCPUs (AMD EPYC).", "pydefect, finite-size charge corrections, 12 runs: 2 to 3 s each on 4 vCPUs (AMD EPYC), summing to 28 s.", "Its runs, timed or not, include those on the perfect crystal, and the semilocal search for the defect's structures."]}}